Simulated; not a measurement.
{"formula": "LaFe4Sb12", "space_group": "Im-3", "property": "cell", "units": {"volume": "Å³ per atom", "a": "Å"}, "notes": ["A calculated cell leaves out zero-point and thermal expansion, unless its method names them.", "The starting structure is a calculated one from the Materials Project, with 17 atoms in the primitive cell.", "The ground states with a U are in PBE+U (U = 3.5 eV on Fe).", "Each ground state has the lowest of a few collinear magnetic orders, which needn't be the real crystal's.", "A method without structure_from relaxed the crystal itself. Its time sums all of its runs on this crystal, with any search of magnetic orders. A method with structure_from starts from that ground state, whose runs its time leaves out, and so does one with relaxed_again_from, which then relaxes the crystal by its own method. Runs on elements and free atoms, which many crystals share, are mostly left out too. Machines differ, so like runs' times can differ severalfold. K-points are counted before symmetry."], "calculated": {"the local density approximation": [{"method": "LDA", "program": "our DFT code", "values": {"volume": 21.3, "a": 8.981}, "magnetic_order": "none", "vCPU_hours": 1.7, "longest_run": "Our DFT code, LDA single point (17 atoms, 5×5×5 k-mesh, spin-polarised, light settings): 3.5 min on 16 vCPUs (AMD EPYC)"}], "GGAs": [{"method": "AM05", "program": "VASP 6.6.1", "values": {"volume": 21.71, "a": 9.037}, "magnetic_order": "ferromagnetic, undecided"}, {"method": "BLYP", "program": "our DFT code", "values": {"volume": 24.51, "a": 9.41}, "magnetic_order": "ferromagnetic, undecided", "vCPU_hours": 1.4, "longest_run": "Our DFT code, BLYP relaxation (34 atoms, 54 k-points, spin-polarised, 8 steps): 48 s on 16 vCPUs (AMD EPYC)"}, {"method": "PBE", "program": "our DFT code", "values": {"volume": 22.82, "a": 9.189}, "magnetic_order": "ferromagnetic", "vCPU_hours": 4.2, "longest_run": "Our DFT code, PBE single point (17 atoms, 5×5×5 k-mesh, spin-polarised, light settings): 5.4 min on 16 vCPUs (Intel Xeon)"}, {"method": "PBEsol", "program": "our DFT code", "values": {"volume": 21.82, "a": 9.053}, "magnetic_order": "ferromagnetic, undecided", "vCPU_hours": 1.0, "longest_run": "Our DFT code, PBEsol single point with band energies (17 atoms, 256 k-points, bands at 43 k-points, spin-polarised): 31 s on 16 vCPUs (Intel Xeon)"}, {"method": "revPBE", "program": "our DFT code", "values": {"volume": 23.21, "a": 9.241}, "magnetic_order": "ferromagnetic", "vCPU_hours": 3.9, "longest_run": "Our DFT code, revPBE single point (17 atoms, 5×5×5 k-mesh, spin-polarised, light settings): 3.7 min on 16 vCPUs (AMD EPYC)"}, {"method": "RPBE", "program": "our DFT code", "values": {"volume": 23.36, "a": 9.261}, "magnetic_order": "ferromagnetic, undecided", "vCPU_hours": 3.4, "longest_run": "Our DFT code, RPBE single point (17 atoms, 5×5×5 k-mesh, spin-polarised, light settings): 3.0 min on 16 vCPUs (AMD EPYC)"}, {"method": "PBEsol, at 300 K with vibrations, on the crystal relaxed again in that", "program": "Our DFT code; the learned potential PET-MAD; the learned potential PET-OMat", "relaxed_again_from": "r²SCAN", "calculation": "quasi-harmonic phonons", "notes": ["Learned potentials only chose its wavevectors and screened its stability."], "values": {"volume": 22.02}, "details": {"volume": "and 21.81 without them"}, "vCPU_hours": 1.8, "longest_run": "Our DFT code, PBEsol single point (34 atoms, 128 k-points, spin-polarised): 99 s on 16 vCPUs (Intel Xeon)"}], "GGAs with dispersion forces": [{"method": "BEEF-vdW", "program": "VASP 6.6.1", "values": {"volume": 23.29, "a": 9.252}, "magnetic_order": "ferromagnetic, undecided"}, {"method": "optB86b-vdW", "program": "VASP 6.6.1", "values": {"volume": 22.41, "a": 9.133}, "magnetic_order": "ferromagnetic, undecided"}, {"method": "optB88-vdW", "program": "VASP 6.6.1", "values": {"volume": 22.95, "a": 9.207}, "magnetic_order": "ferromagnetic, undecided"}, {"method": "PBE+D3", "program": "our DFT code", "values": {"volume": 21.93, "a": 9.068}, "magnetic_order": "ferromagnetic", "vCPU_hours": 1.3, "longest_run": "Our DFT code, PBE+D3 single point (17 atoms, 5×5×5 k-mesh, spin-polarised, light settings): 41 s on 16 vCPUs (Intel Xeon)"}, {"method": "rev-vdW-DF2", "program": "VASP 6.6.1", "values": {"volume": 22.51, "a": 9.148}, "magnetic_order": "ferromagnetic, undecided"}, {"method": "revPBE+D3", "program": "our DFT code", "values": {"volume": 21.53, "a": 9.012}, "magnetic_order": "ferromagnetic", "vCPU_hours": 1.6, "longest_run": "Our DFT code, revPBE+D3 single point (17 atoms, 5×5×5 k-mesh, spin-polarised, light settings): 2.1 min on 16 vCPUs (Intel Xeon)"}, {"method": "rVV10", "program": "VASP 6.6.1", "values": {"volume": 23.63, "a": 9.296}, "magnetic_order": "ferromagnetic"}, {"method": "vdW-DF-cx", "program": "VASP 6.6.1", "values": {"volume": 22.03, "a": 9.082}, "magnetic_order": "ferromagnetic, undecided"}, {"method": "vdW-DF2", "program": "VASP 6.6.1", "values": {"volume": 25.59, "a": 9.547}, "magnetic_order": "ferromagnetic, undecided"}, {"method": "vdW-DF3-opt2", "program": "VASP 6.6.1", "values": {"volume": 22.43, "a": 9.137}, "magnetic_order": "ferromagnetic, undecided"}], "meta-GGAs": [{"method": "LAK", "program": "VASP 6.6.1", "values": {"volume": 25.32, "a": 9.514}, "magnetic_order": "antiferromagnetic"}, {"method": "MS2", "program": "VASP 6.6.1", "notes": ["In our tests on magnetic metals, MS2's runs in VASP on one structure settled in states up to 0.17 eV per atom apart."], "values": {"volume": 22.17, "a": 9.1}, "magnetic_order": "ferromagnetic"}, {"method": "r²SCAN", "program": "our DFT code", "values": {"volume": 22.7, "a": 9.173}, "magnetic_order": "antiferromagnetic", "vCPU_hours": 2.0, "longest_run": "Our DFT code, r²SCAN single point with band energies (34 atoms, 128 k-points, bands at 32 k-points, spin-polarised): 65 s on 16 vCPUs (AMD EPYC)"}, {"method": "r²SCAN+D3", "program": "our DFT code", "values": {"volume": 22.22, "a": 9.108}, "magnetic_order": "antiferromagnetic", "vCPU_hours": 2.2, "longest_run": "Our DFT code, r²SCAN+D3 relaxation (17 atoms, 5×5×5 k-mesh, spin-polarised, 5 steps): 60 s on 16 vCPUs (Intel Xeon)"}, {"method": "r²SCAN+D4", "program": "our DFT code", "values": {"volume": 22.39, "a": 9.131}, "magnetic_order": "antiferromagnetic", "vCPU_hours": 2.0, "longest_run": "Our DFT code, r²SCAN+D4 single point with band energies (34 atoms, 128 k-points, bands at 32 k-points, spin-polarised): 61 s on 16 vCPUs (AMD EPYC)"}, {"method": "r²SCAN+rVV10", "program": "our DFT code", "values": {"volume": 22.37, "a": 9.129}, "magnetic_order": "antiferromagnetic", "vCPU_hours": 2.1, "longest_run": "Our DFT code, r²SCAN+rVV10 single point with band energies (34 atoms, 128 k-points, bands at 32 k-points, spin-polarised): 51 s on 16 vCPUs (AMD EPYC)"}], "functionals with a Hubbard U": [{"method": "PBE+U", "program": "our DFT code", "values": {"volume": 25.04}, "magnetic_order": "antiferromagnetic", "vCPU_hours": 3.0, "longest_run": "Our DFT code, PBE+U search for the lowest filling of the orbitals (17 atoms, 2×2×2 k-mesh, spin-polarised, light settings): 5.0 min on 4 vCPUs (AMD EPYC)"}], "hybrid functionals": [{"method": "B3LYP", "program": "our DFT code", "values": {"volume": 24.74, "a": 9.44}, "magnetic_order": "antiferromagnetic", "vCPU_hours": 59, "longest_run": "Our DFT code, B3LYP relaxation (34 atoms, 2×2×2 k-mesh, spin-polarised, 6 steps): 40 min on 32 vCPUs (AMD EPYC)"}, {"method": "HSE06", "program": "our DFT code", "values": {"volume": 23.33, "a": 9.257}, "magnetic_order": "antiferromagnetic, undecided", "vCPU_hours": 47, "longest_run": "Our DFT code, HSE06 relaxation (34 atoms, 2×2×2 k-mesh, spin-polarised, 5 steps): 56 min on 32 vCPUs (Intel Xeon)"}, {"method": "HSE06+D3", "program": "our DFT code", "values": {"volume": 21.67, "a": 9.032}, "magnetic_order": "antiferromagnetic", "vCPU_hours": 35, "longest_run": "Our DFT code, HSE06+D3 relaxation (34 atoms, 2×2×2 k-mesh, spin-polarised, 6 steps): 26 min on 32 vCPUs (AMD EPYC)"}, {"method": "HSEsol", "program": "our DFT code", "values": {"volume": 22.31, "a": 9.12}, "magnetic_order": "antiferromagnetic", "vCPU_hours": 48, "longest_run": "Our DFT code, HSEsol relaxation (34 atoms, 2×2×2 k-mesh, spin-polarised, 6 steps): 42 min on 32 vCPUs (Intel Xeon)"}, {"method": "PBE0", "program": "our DFT code", "values": {"volume": 23.18, "a": 9.237}, "magnetic_order": "antiferromagnetic", "vCPU_hours": 66, "longest_run": "Our DFT code, PBE0 relaxation (34 atoms, 2×2×2 k-mesh, spin-polarised, 5 steps): 52 min on 32 vCPUs (Intel Xeon)"}, {"method": "r²SCAN0", "program": "our DFT code", "values": {"volume": 23.7, "a": 9.306}, "magnetic_order": "antiferromagnetic, undecided", "vCPU_hours": 52, "longest_run": "Our DFT code, r²SCAN0 relaxation (34 atoms, 2×2×2 k-mesh, spin-polarised, 6 steps): 38 min on 32 vCPUs (AMD EPYC)"}, {"method": "r²SCANh", "program": "our DFT code", "values": {"volume": 23.12, "a": 9.229}, "magnetic_order": "ferrimagnetic", "vCPU_hours": 45, "longest_run": "Our DFT code, r²SCANh relaxation (34 atoms, 2×2×2 k-mesh, spin-polarised, 6 steps): 34 min on 32 vCPUs (AMD EPYC)", "notes_on_the_results": {"notes": ["Its ground state is ferrimagnetic by opposed spins, unequal in size or number, on sites that are all alike in the starting structure."]}}]}, "without_a_value": [{"methods": ["r²SCAN in VASP"], "why": "It gave no result. The electrons did not reach self-consistency."}, {"methods": ["SCAN in VASP"], "why": "Our set-up doesn't run it."}, {"methods": ["OFR2 in VASP"], "why": "Our set-up doesn't run it."}, {"methods": ["AFQMC on the volume, on r²SCAN in our DFT code"], "why": "Our set-up doesn't run it: AFQMC isn't set up for La, for want of an atomic dataset with which its Hartree–Fock and RPA parts are known to be sound."}]}